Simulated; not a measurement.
{"formula": "Be3Mn4Si3O12S", "space_group": "P-43n", "property": "relaxed structure and ground state", "method": {"name": "vdW-DF2", "program": "VASP 6.6.1", "in_general": "The crystal is relaxed with density functional theory in VASP, a plane-wave PAW code, using vdW-DF2, a nonlocal van der Waals functional, with spin. DFT starts from a learned potential's guess (PET-MAD or PET-OMat) where that lies near the starting structure, and from the starting structure too where the guess goes far. A few collinear magnetic orders are tried wherever a moment survives, and the relaxation keeps the starting symmetry unless such an order lowers it. All this is at 0 K, for perfectly ordered crystals, without zero-point energy, spin–orbit coupling or a Hubbard U. VASP gives the energies, forces and stresses, and our own optimiser moves the atoms and the cell, with the stress corrected for the finite cutoff.", "caveats": ["This functional's exchange is a GGA's, which makes a magnetic insulator's gap far too narrow, or closes it. In our test rev-vdW-DF2 gave NiCl₂ 1.0 eV, where HSE06 gave 4.2."]}, "notes": ["This functional's exchange is a GGA's, which makes a magnetic insulator's gap far too narrow, or closes it. In our test rev-vdW-DF2 gave NiCl₂ 1.0 eV, where HSE06 gave 4.2."], "values": {"volume_Å3_per_atom": 12.86, "density_g_per_cm3": 3.12, "formation_energy_eV_per_atom": -2.525, "band_gap_eV": 2.38, "least_direct_gap_eV": 2.41, "magnetic_order": "antiferromagnetic", "net_spin_moment_μB_per_formula_unit": 0.0, "largest_atomic_spin_moment_μB": 3.98}, "structure": {"cell": {"a": 8.395}, "sites": [["Be", "6c", 0.25, 0.5, 0], ["Mn", "8e", 0.1681, 0.1681, 0.1681], ["Si", "6d", 0.25, 0, 0.5], ["O", "24i", 0.0851, 0.3602, 0.6403], ["S", "2a", 0, 0, 0]], "relaxed_in": "vdW-DF2", "starting_structure": "a calculated one from the Materials Project", "before_relaxation": {"space_group": "P-43n", "cell": {"a": 8.387}, "sites": [["Be", "6c", 0.25, 0.5, 0], ["Mn", "8e", 0.1713, 0.1713, 0.1713], ["Si", "6d", 0.25, 0, 0.5], ["O", "24i", 0.0818, 0.3583, 0.6416], ["S", "2a", 0, 0, 0]]}}, "notes_on_the_results": {"notes": ["Relaxed Be₃Mn₄Si₃O₁₂S: space group P-43n, 46 atoms in the primitive cell, 12.86 Å³ per atom, 3.12 g/cm³", "Neighbours: Be has 4 O at 1.66 Å [BeO₄ tetrahedron]. Mn has 3 O at 2.10 Å and 1 S at 2.44 Å [MnO₃S tetrahedron, angles 102 to 116°]. Si has 4 O at 1.65 Å [SiO₄ tetrahedron]. O has 1 Si at 1.65 Å, 1 Be at 1.66 Å and 1 Mn at 2.10 Å. S has 4 Mn at 2.44 Å. The shortest Be–Si distance is 2.97 Å, Be–Mn 3.20 Å, Mn–Si 3.20 Å and Mn–Mn 3.99 Å.", "Formation energy: −2.525 eV per atom, from hcp Be (space group P6_3/mmc), antiferromagnetic γ-Mn (space group I4/mmm, not its usual form), Si (space group Fd-3m), O₂ molecules and orthorhombic S₈ (space group Fddd).", "Magnetism: antiferromagnetic, with no net moment. Spins are opposed in 2/3 of the Mn–Mn pairs at 3.99 Å and in 2/3 at 4.63 Å. The spins form alternating (100) layers, 1.4 to 2.8 Å apart. The moments within atomic spheres, whose radii are about 0.4 of each atom's shortest bond and so grow with it, are Mn ±3.98, O ±0.04 μB. A doubled cell would be over our limit of 80 atoms, so spins that are one cell apart were parallel in every start.", "This is the lowest state found from four collinear starts. On the structure relaxed from parallel spins, rougher runs with fewer k-points give the states these energies in meV per Mn, by the share of Mn–Mn pairs that are opposed: this order (2/3 at 4.06 Å and 2/3 at 4.62 Å), −52; 2/3 at 4.06 Å and 1/3 at 4.62 Å, −51; none at 4.06 Å and all at 4.62 Å, −4.6; parallel, 0. With each relaxed and with the full k-points, this state lies 56 meV per Mn below parallel spins.", "Band gap (vdW-DF2): 2.38 eV, indirect, from M to Γ. The least direct gap is 2.41 eV, at M."]}, "run_times": {"this_calculation": ["The learned potential PET-OMat, first guess at the structure, which DFT may not use (46 atoms): 10 s on 4 vCPUs (Intel Xeon).", "VASP, vdW-DF2 single point, 7 runs (46 atoms, spin-polarised): from 2.6 min (3×3×3 k-mesh, light settings) to 11 min (32 k-points) on 32 vCPUs, summing to 37 min.", "The learned potential PET-OMat, finite-difference Hessian to precondition DFT's relaxation, 2 runs (46 atoms): 10 to 11 s each on 4 vCPUs (Intel Xeon).", "VASP, vdW-DF2 relaxation, 2 runs (46 atoms, 3×3×3 k-mesh, spin-polarised, 4 steps): 15 min each on 32 vCPUs (AMD EPYC).", "VASP, vdW-DF2 single point with band energies (46 atoms, 36 k-points, bands at 112 k-points, spin-polarised): 67 min on 32 vCPUs (AMD EPYC).", "Together these used 72 vCPU-hours."]}}